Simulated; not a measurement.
{"material": "amorphous Ge₂₁Se₆₃.₂Te₁₅.₈", "family": "chalcogenide glasses", "design": {"Ge": 21, "As": 0, "Sb": 0, "Si": 0, "Ga": 0, "chalcogens": {"Se": 80, "Te": 20}}, "nominal_atomic_percent": {"Ge": 21, "Se": 63.2, "Te": 15.8}, "method": "A learned potential (a NEP fitted to r²SCAN-D3) cooled 16 melts of about 400 atoms from 1400 K at 0.5 K/ps in LAMMPS. The melts were cooled under 0.1 GPa, which was then released. The densities and neighbours are the potential's, at 300 K, over the 16 that stayed amorphous. The mean coordination counts an atom's neighbours, which lie within 1.18 times the sum of the covalent radii. The neighbours are counted in the same way. The rest are means over small cells, which the potential quenched faster. r²SCAN-D3 in the DFT code relaxed the atoms without spin, in a cell whose volume the potential had set, and HSE06 was run on the result. A gap lies between a cell's highest filled and lowest empty levels at Γ. The gap without tail states leaves about four orbitals per hundred atoms out of each band. The formation energy is from the elements' crystals, with no correction. The quench is many orders of magnitude faster than any real melt's, and the glass has no hydrogen or pores, so a deposited film may be denser or lighter. This composition may crystallise or unmix when it is really melted. In tests r²SCAN-D3 lowered the potential's resting cells by 20 to 75 meV/atom, so the potential's structures are approximate.", "check_against_measurements": {"summary": "This method's density was compared with 44 bulk chalcogenide glasses. It was 5% low on average and 12% low at worst, and a change between any two was off by 4.4% (root mean square). Between like glasses of one series it did no better than keeping the volume of an atom constant. The error follows the composition, for a reason that is unchecked. Ge–As–Se glasses with at most 25% Ge and at least 60% Se were 6 to 10% too light and GeS₂ 12%, while selenides with 33 to 40% Ge were within 2%, glasses with Ga within about 3%, and tellurides 0 to 5% too light. The number density is the same quantity over the known mean mass, so it has the same errors. No deposited film was compared, and nor was any gap, formation energy or coordination number.", "properties": {"density": {"bar": "met", "least_change_taken_as_resolved": "13%"}, "number density": {"bar": "met", "least_change_taken_as_resolved": "13%"}}}, "density_g_per_cm3": {"mean": 4.269, "standard_error": 0.011}, "atoms_per_nm3": {"mean": 30.132, "standard_error": 0.078}, "mean_coordination": {"mean": 2.435, "standard_error": 0.002}, "formation_energy_ev_per_atom": {"mean": -0.091, "standard_error": 0.004}, "r2scan_gap_ev": {"mean": 0.793, "standard_error": 0.124}, "r2scan_gap_without_tail_states_ev": {"mean": 1.514, "standard_error": 0.02}, "hse06_gap_ev": {"mean": 1.195, "standard_error": 0.185}, "hse06_gap_without_tail_states_ev": {"mean": 2.039, "standard_error": 0.028}, "each_glass_density_g_per_cm3": [4.215, 4.251, 4.362, 4.214, 4.297, 4.221, 4.278, 4.315, 4.247, 4.328, 4.287, 4.244, 4.213, 4.282, 4.293, 4.259], "neighbours": {"Ge": {"Ge": {"number": 0.003, "distance_angstrom": 2.798}, "Se": {"number": 3.88, "distance_angstrom": 2.39}, "Te": {"number": 0.12, "distance_angstrom": 2.614}}, "Se": {"Ge": {"number": 1.29, "distance_angstrom": 2.39}, "Se": {"number": 0.36, "distance_angstrom": 2.369}, "Te": {"number": 0.356, "distance_angstrom": 2.58}}, "Te": {"Ge": {"number": 0.159, "distance_angstrom": 2.614}, "Se": {"number": 1.424, "distance_angstrom": 2.58}, "Te": {"number": 0.487, "distance_angstrom": 2.798}}}, "small_cells": {"asked": 6, "relaxed": 6, "with_hse06": 6, "whose_relaxation_ended_early": 0, "with_crystalline_order": 0}, "run_times": ["a learned potential's quench at 0.5 K/ps in LAMMPS, 4 melts to a run, 4 runs (399 to 400 atoms): 3,945 to 5,637 s each on 4 vCPUs (AMD EPYC, Intel Xeon).", "a learned potential's quench of 6 small cells in LAMMPS (81 atoms): 280 s on 4 vCPUs (AMD EPYC).", "r²SCAN-D3 relaxation, 6 runs (80 to 82 atoms): 162 to 786 s each on 16 vCPUs (AMD EPYC, Intel Xeon).", "r²SCAN-D3 single point, 6 runs (80 to 82 atoms): 11 to 46 s each on 16 vCPUs (AMD EPYC, Intel Xeon).", "HSE06 single point, 6 runs (80 to 82 atoms): 34 to 54 s each on 16 vCPUs (AMD EPYC, Intel Xeon)."]}